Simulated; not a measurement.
{"formula": "V6FePt", "space_group": "Pm-3", "property": "relaxed structure and formation energy", "method": {"name": "r²SCAN", "program": "dft", "known_error": "On magnetic metals in our tests, it missed measured formation enthalpies by 0.08 eV per atom and volumes by 2% on average. Its competing phases and elements may have used any of our builds. Put on one zero, their energies agreed within 0.13 meV per atom in nine of ten, but about one magnetic run in fifty ended in another state."}, "notes": ["A learned potential took the relaxation's first steps, and DFT finished it. No distortion of lower symmetry was looked for, except any that an order of spins or orbitals brings, so the crystal may be unstable against one.", "The values with spin–orbit coupling rest on a further run, with no atom moved and the spins started along c. All the others leave it out.", "The hull is built from a list of measured and predicted phases of these elements, in the same method. Most of those were relaxed by a learned potential and then loosely by DFT, which in a few left the potential's cell as it was.", "In our tests the cohesive energies of 22 transition metals missed by 0.4 eV per atom on average, and a compound carries its elements' errors in proportion.", "The states at the Fermi level are averaged over about 0.1 eV.", "The formation energy is relative to bcc V, ferromagnetic bcc Fe and fcc Pt.", "Our list of phases has no other structure of this formula, so none was compared.", "r²SCAN puts the magnetic metals Cr, Fe and Co too low in energy beside many of their compounds, so one that has been made can seem unstable, most of all where that element is among its competing phases. In our tests, the formation energies of CoSb, Co₂P, Zr₂Co, HfCo₂, FeGe, FeSi and Cr₃Si lay about 0.1 to 0.2 eV per atom above measured ones, but those of Pt's alloys with Cr or Fe (CrPt₃, FePt, FePt₃ and Fe₃Pt) lay about as far below.", "r²SCAN can give a metal moments that are too large, or that the real one lacks, and can choose the wrong order."], "values": {"formation_energy_eV_per_atom": -0.296, "energy_above_hull_meV_per_atom": 15, "cohesive_energy_eV_per_atom": 5.09, "band_gap_eV": 0.0, "states_at_fermi_level_per_eV_per_atom": 0.65, "unenhanced_sommerfeld_coefficient_mJ_per_K2_per_mol_of_atoms": 1.53, "density_g_per_cm3": 8.78, "volume_Å3_per_atom": 13.16, "magnetic_order": "antiferromagnetic", "kind_of_order_is_decided_in_this_method": true, "net_moment_μB_per_formula_unit": 0.0, "formation_energy_with_spin_orbit_eV_per_atom": -0.303, "band_gap_with_spin_orbit_eV": 0.0, "states_at_fermi_level_with_spin_orbit_per_eV_per_atom": 0.66, "dimensions_of_bonding": 3, "is_polar": false, "nearest_neighbours_Å": {"V–V": 2.31, "V–Fe": 2.63, "V–Pt": 2.65}, "neighbours": {"V": "10 V (1 at 2.31, 1 at 2.41 and 8 at 2.89 Å), 2 Fe at 2.63 Å and 2 Pt at 2.65 Å", "Fe": "12 V at 2.63 Å [icosahedron]", "Pt": "12 V at 2.65 Å [icosahedron]"}, "lowest_mixture_of_other_formulas": [{"formula": "V13Pt3", "space_group": "Fm-3", "share_of_atoms": 0.667, "formation_energy_eV_per_atom": -0.419, "structure_is_from": "our own calculations"}, {"formula": "V3Fe", "space_group": "P4/mmm", "share_of_atoms": 0.233, "formation_energy_eV_per_atom": -0.085, "structure_is_by_analogy": true}, {"formula": "VFe2", "space_group": "I4/mmm", "share_of_atoms": 0.1, "formation_energy_eV_per_atom": -0.127, "structure_is_by_analogy": true}], "energy_above_that_mixture_meV_per_atom": 15}, "structure": {"cell": {"a": 4.722}, "sites": [["V", "6f", 0.2445, 0, 0.5], ["Fe", "1a", 0, 0, 0], ["Pt", "1b", 0.5, 0.5, 0.5]], "relaxed_in": "r²SCAN", "before_relaxation": {"source": "a guess, made by putting other elements into another crystal's structure, and relaxing or resizing it with learned potentials", "space_group": "Pm-3", "cell": {"a": 4.704}, "sites": [["V", "6f", 0.2434, 0, 0.5], ["Fe", "1a", 0, 0, 0], ["Pt", "1b", 0.5, 0.5, 0.5]]}}, "notes_on_the_results": {"notes": ["The relaxed crystal is itself among the listed phases, one built by analogy with a form of V₆FeNi."]}, "run_times": {"relaxation_and_ground_state": ["The learned potential PET-OMat, first guess at the structure, which DFT may not use (8 atoms): 10 s on 4 vCPUs (AMD EPYC).", "r²SCAN single point, 10 runs (8 atoms): from 8 s (432 k-points, light settings) to 35 s (432 k-points, spin-polarised, light settings) on 4 vCPUs (AMD EPYC), summing to 3.2 min.", "r²SCAN single point, 4 runs (16 atoms, spin-polarised, light settings): from 15 s to 29 s (both of those: 6×6×6 k-mesh) on 16 vCPUs (AMD EPYC), summing to 96 s.", "r²SCAN relaxation (8 atoms, 432 k-points, spin-polarised, 5 steps): 11 s on 16 vCPUs (AMD EPYC).", "r²SCAN single point, 4 runs (spin-polarised): from 13 s (16 atoms, 432 k-points) to 33 s (16 atoms, 216 k-points, light settings) on 16 vCPUs (AMD EPYC), summing to 78 s.", "r²SCAN single point, 2 runs (8 atoms, 432 k-points, spin-polarised, light settings): 30 to 32 s each on 4 vCPUs (AMD EPYC).", "r²SCAN single point, 2 runs (8 atoms, 432 k-points, spin-polarised, light settings): 42 to 94 s each on 4 vCPUs (AMD EPYC).", "r²SCAN relaxation (16 atoms, 432 k-points, spin-polarised, 5 steps): 24 s on 16 vCPUs (AMD EPYC).", "r²SCAN single point with band energies (16 atoms, 432 k-points, bands at 61 k-points, spin-polarised): 21 s on 16 vCPUs (AMD EPYC).", "r²SCAN single point with density of states (16 atoms, 5×5×5 k-mesh, 10×10×10 k-mesh for the density of states, spin-polarised): 13 s on 16 vCPUs (AMD EPYC).", "r²SCAN+SOC single point with density of states (16 atoms, 5×5×5 k-mesh, 10×10×10 k-mesh for the density of states): 91 s on 16 vCPUs (AMD EPYC).", "Together these used 1.9 vCPU-hours."]}}